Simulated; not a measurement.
{"series": "Guests as interstitials at the coincidence interface of Al-terminated θ-CuAl2(001) with TiN(001)", "what_changes": "the guest", "about": "These values are gathered from the members' own records, and the series may have further members that aren't given here. A pair of members is compared in the methods that have both. The methods disagree on it if two put it in opposite orders, each by more than any stated margin, and it's otherwise too close to tell if one is within that margin. Signs are counted likewise. A percentage is null where the mean size is within the margin. Agreement between methods doesn't show that they're right.", "quantities": [{"quantity": "segregation energy, in eV: the guest's lowest form at the interface less its lowest in the bulk, so negative where it's bound", "methods_and_checks": ["r²SCAN relaxations, from a learned potential's search, with the other methods as single points on those structures, scaled to their own lattices. They're at 0 K, with one guest in a small periodic cell. A guest is kept to its named sort of site, in the bulk too, though it may prefer another. In our tests on 6 cases at interfaces, twice the area moved the lowest segregation energy by 0.04 eV on average (8% of the mean size, and at most 0.11 eV), and the change in the work of separation by 0.07 eV on average (8% of the mean size, and at most 0.18 eV). Harder searches on other potentials found a form over 0.05 eV lower, in the bulk or at the interface, in none of 20 random cases, and on the faces in 4 of 20. None of those tests had a compound wire or SiO2. An added guest in a conducting compound has many forms. Too few measurements could be compared to pass or fail our segregation energies at interfaces. Against the only one, a loosely measured enthalpy at Al's interface with Al₂O₃, r²SCAN bound the guest too weakly, by 57% of the measured size."], "members": [{"member": "H as an interstitial", "r²SCAN": -0.47, "PBEsol": -0.51, "RPBE": -0.38}, {"member": "B as an interstitial", "r²SCAN": -0.38, "PBEsol": -0.35, "RPBE": -0.23}, {"member": "C as an interstitial", "r²SCAN": -0.12, "PBEsol": -0.09, "RPBE": -0.08}, {"member": "N as an interstitial", "r²SCAN": 0.03, "PBEsol": -0.07, "RPBE": 0.0}, {"member": "O as an interstitial", "r²SCAN": -0.26, "PBEsol": -0.35, "RPBE": -0.29}, {"member": "F as an interstitial", "r²SCAN": -0.88, "PBEsol": -0.82, "RPBE": -0.79}], "agreement": {"margin": 0.05, "all methods": {"on_each_member's_sign": {"agree": 5, "disagree": 0, "too_close_to_tell": 1}, "on_each_pair's_order": {"agree": 13, "disagree": 1, "too_close_to_tell": 1}}, "PBEsol against r²SCAN": {"on_each_member's_sign": {"agree": 5, "disagree": 0, "too_close_to_tell": 1}, "on_each_pair's_order": {"agree": 13, "disagree": 0, "too_close_to_tell": 2}, "mean_difference": -0.0183, "mean_absolute_difference_as_percent_of_the_mean_size": 16.4, "mean_absolute_difference_in_changes_between_members_as_percent_of_their_mean_size": 21.5}, "RPBE against r²SCAN": {"on_each_member's_sign": {"agree": 5, "disagree": 0, "too_close_to_tell": 1}, "on_each_pair's_order": {"agree": 14, "disagree": 1}, "mean_difference": 0.0517, "mean_absolute_difference_as_percent_of_the_mean_size": 20.1, "mean_absolute_difference_in_changes_between_members_as_percent_of_their_mean_size": 22.9}}}, {"quantity": "change in the ideal work of separation, in eV for each guest, when the interface is parted into two free faces, with the guest on the face of the wire", "methods_and_checks": ["r²SCAN relaxations, from a learned potential's search, with the other methods as single points on those structures, scaled to their own lattices. They're at 0 K, with one guest in a small periodic cell. A guest is kept to its named sort of site, in the bulk too, though it may prefer another. In our tests on 6 cases at interfaces, twice the area moved the lowest segregation energy by 0.04 eV on average (8% of the mean size, and at most 0.11 eV), and the change in the work of separation by 0.07 eV on average (8% of the mean size, and at most 0.18 eV). Harder searches on other potentials found a form over 0.05 eV lower, in the bulk or at the interface, in none of 20 random cases, and on the faces in 4 of 20. None of those tests had a compound wire or SiO2. An added guest in a conducting compound has many forms. This sort missed its lab check, of the sign of a guest's effect on adhesion. With the guest in the lowest form that counted on either face, r²SCAN (in some cases r²SCAN+rVV10) had the right sign in 12 of 13 cases where it lowers a measured adhesion, and in 6 of 11 where it raises one (3 of 11 before we found values on oxides' faces unsound, and stopped counting them). With the guest kept on the wire's face those were 9 of 13 and 9 of 11. Most of the measurements are loose, and a bare face can be far more reactive than a real one."], "members": [{"member": "H as an interstitial", "r²SCAN": 0.07, "PBEsol": 0.18, "RPBE": -0.03}, {"member": "B as an interstitial", "r²SCAN": 0.35, "PBEsol": 0.33, "RPBE": 0.22}, {"member": "C as an interstitial", "r²SCAN": 0.07, "PBEsol": 0.03, "RPBE": 0.05}, {"member": "N as an interstitial", "r²SCAN": -0.11, "PBEsol": -0.02, "RPBE": -0.18}, {"member": "O as an interstitial", "r²SCAN": -0.33, "PBEsol": -0.29, "RPBE": -0.42}, {"member": "F as an interstitial", "r²SCAN": -0.5, "PBEsol": -0.61, "RPBE": -0.75}], "agreement": {"margin": 0.05, "all methods": {"on_each_member's_sign": {"agree": 3, "disagree": 0, "too_close_to_tell": 3}, "on_each_pair's_order": {"agree": 13, "disagree": 1, "too_close_to_tell": 1}}, "PBEsol against r²SCAN": {"on_each_member's_sign": {"agree": 4, "disagree": 0, "too_close_to_tell": 2}, "on_each_pair's_order": {"agree": 13, "disagree": 0, "too_close_to_tell": 2}, "mean_difference": 0.0117, "mean_absolute_difference_as_percent_of_the_mean_size": 28.7, "mean_absolute_difference_in_changes_between_members_as_percent_of_their_mean_size": 27.5}, "RPBE against r²SCAN": {"on_each_member's_sign": {"agree": 4, "disagree": 0, "too_close_to_tell": 2}, "on_each_pair's_order": {"agree": 14, "disagree": 0, "too_close_to_tell": 1}, "mean_difference": -0.11, "mean_absolute_difference_as_percent_of_the_mean_size": 46.2, "mean_absolute_difference_in_changes_between_members_as_percent_of_their_mean_size": 23.8}}}, {"quantity": "change in the ideal work of separation, in eV for each guest, when the interface is parted into two free faces, with the guest on the face of the other material", "methods_and_checks": ["r²SCAN relaxations, from a learned potential's search, with the other methods as single points on those structures, scaled to their own lattices. They're at 0 K, with one guest in a small periodic cell. A guest is kept to its named sort of site, in the bulk too, though it may prefer another. In our tests on 6 cases at interfaces, twice the area moved the lowest segregation energy by 0.04 eV on average (8% of the mean size, and at most 0.11 eV), and the change in the work of separation by 0.07 eV on average (8% of the mean size, and at most 0.18 eV). Harder searches on other potentials found a form over 0.05 eV lower, in the bulk or at the interface, in none of 20 random cases, and on the faces in 4 of 20. None of those tests had a compound wire or SiO2. An added guest in a conducting compound has many forms. This sort missed its lab check, of the sign of a guest's effect on adhesion. With the guest in the lowest form that counted on either face, r²SCAN (in some cases r²SCAN+rVV10) had the right sign in 12 of 13 cases where it lowers a measured adhesion, and in 6 of 11 where it raises one (3 of 11 before we found values on oxides' faces unsound, and stopped counting them). With the guest kept on the wire's face those were 9 of 13 and 9 of 11. Most of the measurements are loose, and a bare face can be far more reactive than a real one."], "members": [{"member": "H as an interstitial", "r²SCAN": 0.27, "PBEsol": 0.57, "RPBE": 0.34}, {"member": "B as an interstitial", "r²SCAN": 0.85, "PBEsol": 0.94, "RPBE": 0.78}, {"member": "C as an interstitial", "r²SCAN": 1.12, "PBEsol": 1.02, "RPBE": 1.0}, {"member": "N as an interstitial", "r²SCAN": 2.44, "PBEsol": 2.22, "RPBE": 2.02}, {"member": "O as an interstitial", "r²SCAN": 1.02, "PBEsol": 1.34, "RPBE": 0.71}, {"member": "F as an interstitial", "r²SCAN": -0.5, "PBEsol": -0.44, "RPBE": -0.62}], "agreement": {"margin": 0.05, "all methods": {"on_each_member's_sign": {"agree": 6, "disagree": 0}, "on_each_pair's_order": {"agree": 13, "disagree": 2}}, "PBEsol against r²SCAN": {"on_each_member's_sign": {"agree": 6, "disagree": 0}, "on_each_pair's_order": {"agree": 14, "disagree": 1}, "mean_difference": 0.075, "mean_absolute_difference_as_percent_of_the_mean_size": 17.6, "mean_absolute_difference_in_changes_between_members_as_percent_of_their_mean_size": 22.6}, "RPBE against r²SCAN": {"on_each_member's_sign": {"agree": 6, "disagree": 0}, "on_each_pair's_order": {"agree": 14, "disagree": 1}, "mean_difference": -0.162, "mean_absolute_difference_as_percent_of_the_mean_size": 17.9, "mean_absolute_difference_in_changes_between_members_as_percent_of_their_mean_size": 18.2}}}]}